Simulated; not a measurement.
{"formula": "Ag4Zn3", "space_group": "P6/mmm", "property": "optical response and colour of a metal", "method": {"name": "r²SCAN", "program": "dft", "known_error": "In our tests on 21 metals, its reflectance near 633 nm missed the measured one by 4 percentage points in the median, but by 19 to 28 in copper, TiN and AuAl₂, and in an earlier test by 38 in VN."}, "notes": ["The spectrum is that of independent particles, without local fields or spin–orbit coupling. The free electrons' damping isn't calculated, but taken as 0.1 eV. The transitions between bands are smeared by 0.1 eV, and their lifetimes, which would smooth peaks and dips, are left out.", "A reflectance is a flat surface's at normal incidence, and the colour is that of its mirror reflection in daylight. They and ε are means over polarisations. The film is free-standing and has that mean ε, and the sunlight is AM1.5G. The sphere is far smaller than the wavelength, and a value for a range is a mean over photon energy.", "r²SCAN puts the filled d bands of Ag too high, so any transitions from them begin too low, in a true metal by some tenths of an eV.", "The lowest plasmon is taken as the first energy at which ε₁ rises through zero with an ε₂ under 2, or under 5 if that zero is sharp. The strongest peak of energy loss can lie far higher."], "caution": "The crystal's structure or ground state is in some doubt; see the notes after the results.", "structure": {"cell": {"a": 4.951, "c": 5.304}, "sites": [["Ag", "2c", "1/3", "2/3", 0], ["Ag", "2e", 0, 0, 0.2454], ["Zn", "3g", 0.5, 0, 0.5]], "relaxed_in": "r²SCAN", "starting_structure": "a calculated one from the Alexandria database"}, "values": {"unscreened_plasma_energy_of_free_electrons_eV": 7.82, "least_unscreened_plasma_energy_over_polarisations_eV": 7.42, "polarisation_of_plasmon_and_onset": "none, as they are those of the mean ε", "lowest_plasmon_eV": 7.35, "interband_onset_eV": null, "reflectance_percent": {"450 nm": 71, "550 nm": 72, "633 nm": 73, "650 nm": 72}, "permittivity_at_633_nm": {"ε1": -15, "ε2": 22}, "interband_ε2": {"0.5 eV": 43, "0.75 eV": 17, "1 eV": 14, "1.25 eV": 15, "1.5 eV": 14, "2 eV": 20, "3 eV": 6.5, "5 eV": 3.4}, "plasmonic_quality_−ε1/ε2_at_633_nm": 0.68, "colour_CIELAB": {"L*": 88, "a*": 1, "b*": 1, "C*": 1}, "sunlight_absorbed_by_an_opaque_piece_percent": 23, "daylight_through_a_10_nm_film_percent": 23, "width_of_hyperbolic_range_eV": 0.0, "absorption_of_a_small_sphere_in_water_um2_per_um3": {"400 to 700 nm": 15, "700 to 1350 nm": 4.1}, "mean_interband_ε2_from_800_to_2500_nm": 18}, "ground_state": {"method": "r²SCAN", "program": "dft", "energy_above_hull_meV_per_atom": 52, "magnetic_order": "none"}, "notes_on_the_results": {"notes": ["The free electrons' plasma energy is 7.82 eV (8.0 across c and 7.4 along c). With the transitions between bands, the lowest plasmon lies at 7.35 eV, where the mean ε₁ rises through zero and ε₂, with the free electrons' part, is 2.0. By axis, the lowest plasmons are: 7.37 eV across c and none under 8 eV (a zero at 1.56 eV is too damped) along c.", "Up to 8 eV, the mean ε₂ of the transitions between bands has a local peak of 22 at 1.9 eV. It is already over 1 at 0.3 eV, the lowest energy that is looked at, so no onset is given. A clear window, in which it stays under 1 just above the plasmon, is looked for only where the plasmon lies under 5 eV.", "At 633 nm, depending on the polarisation, it reflects 76% across c and 67% along c, a contrast of 9 points.", "Between 0.5 and 5 eV, a small sphere of it in water absorbs with its most prominent peak at 1.50 eV, where its cross-section for each volume is 8.5 μm² per μm³ and ε is −3.9 + 8.6i for the polarisation that absorbs most. By 5 eV that cross-section has risen further, to 151. The sphere's plasmon needs ε₁ near −3.5 and a small ε₂.", "From 1.56 eV to 1.88 eV, ε₁ is negative for one polarisation and positive for another, and that is the widest of several such stretches. But to count as hyperbolic it has to be larger in size than ε₂ in both, and no such range is 0.05 eV wide. Within that stretch it comes nearest at 1.68 eV, where ε is −21 + 16i across c and 8.4 + 16i along c.", "The remaining notes are on the crystal's structure and ground state.", "Another structure of this formula, one from Alexandria in space group I4/mmm, lies 28 meV per atom below the crystal."]}, "run_times": {"this_property": ["r²SCAN single point with independent-particle optics (7 atoms, 648 k-points, 92 bands, k·p interpolation between the k-points): 1.8 min on 4 vCPUs (Intel Xeon)."]}}